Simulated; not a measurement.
{"property": "XPS core-level shifts at a defect", "host": "bulk hexagonal BN", "formula": "BN", "space_group": "P6_3/mmc", "defect": "Mg on a site of B next to Si on a site of B", "symbol": "Mg_B–Si_B(0)", "charge": 0, "series": ["Core-level shifts of Mg in bulk hexagonal BN", "Core-level shifts of Si in bulk hexagonal BN", "Core-level shifts of the host's atoms around a guest on a site of B next to Si on a site of B in bulk hexagonal BN"], "method": "Every value is calculated by DFT, and not measured, in the plane-wave PAW program VASP 6.6.1. The cell has 168 sites, on the measured lattice (Wyckoff, Crystal Structures, volume 1, 1963), with one mean-value k-point, a cutoff of 410 eV and the PAW files B_GW, Mg_GW, N and Si_GW. The start is the lowest state of this charge in an earlier search of many sites, shapes and spins, in r²SCAN and HSE06. Its relaxation is in the meta-GGA r²SCAN, as a closed shell. That state's bonds, charges and core levels are used to choose at most three atoms, within 5.5 Å of the defect. On that structure, r²SCAN, the screened hybrid HSE06 and the GGA PBEsol give each one's binding energy as the difference of two total energies (ΔSCF), without and with a whole core hole. Its electron leaves the cell, the valence electrons relax, and the atoms and the other core electrons are held. The hole has no spin, and there is no spin–orbit coupling. Such an energy holds a constant of the PAW file, so only its shift is given, from a reference in the same supercell. Our own code aligns each cell with the perfect one by its far atoms' core levels, and takes out the potential of a charged defect's images, as Kumagai and Oba's point charges (Phys. Rev. B 89, 195205) in the crystal's calculated static permittivity. Bader charges are from critic2, with the smooth valence density summed in the whole density's basins, so they can differ from all-electron ones. The warm-ups start from neutral atoms' density, which in a charged cell draws a harmless warning from VASP's mixer (BRMIX).", "definitions": "A positive shift is to a higher binding energy. It's that between two peaks of one sample, with one Fermi level, in the limit of few defects. A defect that moves the Fermi level also moves all the peaks together, which isn't counted. A charged defect's own potential is counted, with no screening by free carriers or by a nearby defect of the other sign. The initial-state part is from the Kohn–Sham core level in the ground state, and the screening part is the rest, which is negative where the electrons screen the hole better than at the reference. The final state is the one that an SCF with a closed shell reached, and there are no satellites, widths or intensities. Few atoms lie beside a dilute defect, so a shift doesn't show that its peak could be seen. A small v is a vacancy.", "lab_check": "This method missed its lab check, whose mark was a mean miss of 25%. On 36 shifts of a host's atom with one or two known bonds changed, r²SCAN's mean miss was 0.63 eV, or 56% of the measured shifts' mean size (59% in HSE06 and 52% in PBEsol). Of the 34 that were measured at 0.3 eV or more, it gave 33 the right sign and 1 almost no shift, but it gave the smaller shift of Si–H in silicon the wrong sign. All are lines of O, C, Si, Ge or As, so no metal's line was checked, and none was measured at a lone defect in a bulk crystal. They are of the same bond at a surface, at an interface or in a film, where its strain, screening and charge differ. Our shift was too large in 13 of the 14 where our defect was charged (mostly O–H), and too small in 15 of the 22 where it was neutral. On 6 shifts between two forms of a guest, mostly in heavily doped or implanted samples, r²SCAN's mean miss was 2.55 eV (89%), with every sign right. Most of that miss is from two shifts in SiO₂ between forms of opposite charge, which it made about 2.5 times too large.", "known_error": "In our tests in r²SCAN, a cell about twice as large moved 35 shifts at 16 charged defects by a mean 0.02 eV (1.5% of their mean size) and at most 0.08, and 12 shifts at 6 neutral ones by a mean 0.04 eV (6%) and at most 0.15, at a deep defect in silicon. A cutoff of 600 eV with harder PAW files for the light elements moved 20 shifts by a mean 0.01 eV (0.7%). Like atoms' core levels in the perfect cells differ by up to 0.04 eV, and mostly by under 0.01, so a shift of under 0.1 eV means little. Searching 61 defects again, with three times the random moves, found a lower state at 7 of their 183 stable charges (4%).", "notes": ["In our test on one pair of gas molecules, the frozen core of this PAW file for Mg made the Mg 2p shift 13% larger than all-electron ΔSCF's in PySCF.", "In our tests on a few gas molecules, the frozen core of this PAW file for Si made Si 2p shifts about 10% larger than all-electron ΔSCF's in PySCF with bonds to F or Cl, and about 20% with bonds to O."], "lines": [{"line": "Mg 2p", "atom": "Mg1", "which": "the defect's own Mg", "neighbours_in_r²SCAN": "4 N at 1.89 to 2.30 Å", "Bader_charge_in_r²SCAN_e": 1.62, "against": "the line of Mg_B(-1) in the same crystal", "shift_eV": {"r²SCAN": 1.45, "HSE06": 1.47, "PBEsol": 1.42}, "agreement_between_methods": "The three methods agree on the sign. They span 0.05 eV, or 3% of their mean size.", "parts_in_r²SCAN_eV": {"initial_state": 1.42, "screening": 0.03}, "alignment_and_images_included_in_r²SCAN_eV": 0.77, "reference_sites_in_r²SCAN": [{"neighbours": "4 N at 1.88 to 2.23 Å", "Bader_charge_e": 1.6}]}, {"line": "Si 2p", "atom": "Si2", "which": "the defect's own Si", "neighbours_in_r²SCAN": "4 N at 1.61 to 2.00 Å", "Bader_charge_in_r²SCAN_e": 3.04, "against": "the line of Si_B(+1) in the same crystal", "shift_eV": {"r²SCAN": -1.49, "HSE06": -1.49, "PBEsol": -1.45}, "agreement_between_methods": "The three methods agree on the sign. They span 0.04 eV, or 3% of their mean size.", "parts_in_r²SCAN_eV": {"initial_state": -1.46, "screening": -0.03}, "alignment_and_images_included_in_r²SCAN_eV": -0.66, "reference_sites_in_r²SCAN": [{"neighbours": "4 N at 1.66 to 1.96 Å", "Bader_charge_e": 3.06}]}, {"line": "N 1s", "atom": "N3", "which": "the N whose bonds the defect changes most, or one of several such, which is on or near a site of its own, 1.6 Å from the nearest part of the defect", "neighbours_in_r²SCAN": "1 B at 1.39 Å, 1 Si at 1.61 Å and 1 Mg at 1.97 Å", "Bader_charge_in_r²SCAN_e": -2.23, "against": "the line of N in the perfect crystal", "shift_eV": {"r²SCAN": -2.01, "HSE06": -2.02, "PBEsol": -1.92}, "agreement_between_methods": "The three methods agree on the sign. They span 0.10 eV, or 5% of their mean size.", "parts_in_r²SCAN_eV": {"initial_state": -1.83, "screening": -0.18}, "alignment_and_images_included_in_r²SCAN_eV": 0.13, "reference_sites_in_r²SCAN": [{"neighbours": "3 B at 1.45 Å", "Bader_charge_e": -2.22}]}], "structure_in_r²SCAN": {"shape": "One Mg lies 0.94 Å from a 3-fold site of B, with 4 N at 1.89 to 2.30 Å. One Si lies 0.89 Å from a 3-fold site of B, with 4 N at 1.61 to 2.00 Å. Those two atoms are 2.89 Å apart.", "largest_force_eV_per_Å": 0.03, "nearest_and_most_shifted_atoms": {"columns": "atom, x, y and z (Å from the defect's middle), Bader charge (e), and initial-state shift (eV; B 1s, Mg 2p, N 1s and Si 2p) from its own site in the perfect crystal, or for one of the defect's own atoms from its reference", "rows": ["Mg1 1.129 -0.020 0.901 +1.62 +1.42", "Si2 -1.129 0.020 -0.901 +3.04 -1.46", "N3 0.173 -0.874 -0.589 -2.23 -1.83", "N4 -1.148 1.617 -0.371 -2.26 -0.11", "N5 -2.531 -0.749 -0.377 -2.26 -0.07", "N6 2.788 -0.811 0.468 -2.18 -2.46", "N7 1.324 1.650 0.012 -2.20 -2.33", "N8 -1.185 0.048 -2.903 -2.29 +1.75", "N9 1.317 0.039 3.194 -2.27 +0.90", "B10 0.125 -2.214 -0.219 +2.22 -0.57", "B11 -2.437 -2.180 -0.161 +2.22 +0.14", "B12 -2.420 2.254 -0.180 +2.22 +0.15", "B13 -3.714 0.028 -0.163 +2.22 +0.16", "B14 0.117 -0.704 -3.173 +2.22 +0.92", "B15 0.055 -0.695 3.324 +2.20 +0.54", "B16 0.135 2.331 -0.164 +2.22 -0.87", "B17 2.680 -2.156 0.134 +2.21 -1.00", "B18 -2.463 -0.699 -3.218 +2.21 +0.99", "B19 2.588 2.241 0.022 +2.22 -0.96", "B20 3.885 -0.010 0.158 +2.21 -1.00"]}, "references": {"Mg_B(-1)": "One Mg lies between the sites, with 4 N at 1.88 to 2.23 Å. A 3-fold site of B is empty, 1.11 Å from the Mg.", "Si_B(+1)": "One Si lies 0.85 Å from a 3-fold site of B, with 4 N at 1.66 to 1.96 Å."}, "primitive_cell_Å": ["2.5040 0.0000 0.0000", "-1.2520 2.1685 0.0000", "0.0000 0.0000 6.6610"], "supercell_matrix": [[-2, 3, -1], [-2, 3, 1], [5, 3, -1]], "nearest_image_Å": 12.8}, "run_times": ["r²SCAN relaxation in VASP, with core levels and a triplet's single point, 3 runs (168 atoms): 327 to 1,703 s each on 16 vCPUs (AMD EPYC).", "r²SCAN relaxation of the perfect cell in VASP, with core levels (168 atoms): 107 s on 16 vCPUs (AMD EPYC).", "r²SCAN single point in VASP, and its Bader charges in critic2, 4 runs (168 atoms): 129 to 213 s each on 16 vCPUs (AMD EPYC, Intel Xeon).", "r²SCAN single points without a core hole and with each, in VASP, from a semilocal warm-up, 4 runs (168 atoms): 156 to 498 s each on 16 vCPUs (AMD EPYC, Intel Xeon).", "HSE06 single point without a core hole, in VASP, from a semilocal warm-up, 4 runs (168 atoms): 444 to 569 s each on 16 vCPUs (AMD EPYC, Intel Xeon).", "HSE06 single point with a core hole, in VASP, from a semilocal warm-up, 6 runs (168 atoms): 366 to 550 s each on 16 vCPUs (AMD EPYC, Intel Xeon).", "PBEsol single points without a core hole and with each, in VASP, from a semilocal warm-up, 4 runs (168 atoms): 129 to 185 s each on 16 vCPUs (AMD EPYC, Intel Xeon).", "PBEsol single point without a core hole, in VASP, from a semilocal warm-up (168 atoms): 57 s on 16 vCPUs (AMD EPYC)."]}